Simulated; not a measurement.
{"formula": "CaMg(HAsO4)2·2H2O", "space_group": "P-1", "property": "Bader charges", "method": {"name": "r²SCAN+rVV10, with Bader's analysis of the density", "program": "our DFT code", "known_error": "In our tests on over 100 crystals, our DFT code's and VASP's mean charges of an element differed by 0.01 e in the median, and by about 0.3 e at most, in perchlorates, where our DFT code's match a calculation with all the electrons."}, "notes": ["Sites are numbered by element in the order of the structure's list, and are given only where an element's atoms differ by 0.05 e or more.", "A Bader charge is not an oxidation state: in a salt it's usually smaller, and in an alloy it also counts how the atoms share the space.", "Our own script averages the atoms' charges, and gives any maximum of the density on a bond between two like atoms of a non-metal or metalloid to those atoms.", "The remaining notes are on the crystal's structure and ground state.", "The gap in r²SCAN+rVV10 is typically 20 to 30% too narrow, by our tests."], "structure": {"cell": {"a": 6.837, "b": 7.458, "c": 8.326, "alpha": 83.91, "beta": 82.8, "gamma": 82.06}, "sites": [["Ca", "2i", 0.133, 0.3924, 0.1701], ["Mg", "2i", 0.341, 0.6487, 0.4218], ["H", "2i", 0.149, 0.0995, 0.9435], ["H", "2i", 0.2166, 0.0117, 0.107], ["H", "2i", 0.2419, 0.9661, 0.6815], ["H", "2i", 0.2908, 0.0059, 0.3432], ["H", "2i", 0.4276, 0.718, 0.046], ["H", "2i", 0.499, 0.0828, 0.7333], ["As", "2i", 0.1642, 0.2701, 0.575], ["As", "2i", 0.3672, 0.6291, 0.8099], ["O", "2i", 0.0597, 0.6287, 0.3546], ["O", "2i", 0.135, 0.1157, 0.059], ["O", "2i", 0.162, 0.1864, 0.3975], ["O", "2i", 0.1805, 0.524, 0.9065], ["O", "2i", 0.2307, 0.0923, 0.7199], ["O", "2i", 0.3064, 0.7618, 0.6436], ["O", "2i", 0.3438, 0.405, 0.5663], ["O", "2i", 0.3622, 0.8955, 0.2921], ["O", "2i", 0.421, 0.516, 0.2112], ["O", "2i", 0.4258, 0.7825, 0.9368]], "relaxed_in": "r²SCAN+rVV10", "starting_structure": "a calculated one from the Open Quantum Materials Database"}, "values": {"mean_charges_e": {"Ca": 1.65, "Mg": 1.78, "H": 0.64, "As": 2.84, "O": -1.29}, "charges_of_unlike_sites_e": {"O1": -1.32, "O2": -1.26, "O3": -1.27, "O4": -1.29, "O5": -1.26, "O6": -1.29, "O7": -1.37, "O8": -1.32, "O9": -1.32, "O10": -1.22}, "mean_basin_volumes_Å3": {"Ca": 11.9, "Mg": 4.7, "H": 1.8, "As": 7.6, "O": 16.5}}, "ground_state": {"method": "r²SCAN+rVV10", "program": "our DFT code", "energy_above_hull_meV_per_atom": 14, "magnetic_order": "none"}, "run_times": {"this_property": ["Our DFT code, r²SCAN+rVV10 single point with Bader charges (40 atoms, 108 k-points): 54 s on 16 vCPUs (Intel Xeon)."]}}